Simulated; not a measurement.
{"material": "amorphous In₂O₃ on monolayer MoS₂", "family": "amorphous insulators on monolayer channels", "design": {"channel": "MoS2", "host": "In", "guest": null, "share": 0.1, "nitrogen": 0}, "what": "one periodic stack of partly crystallised In₂O₃ and monolayer MoS₂, with two interfaces", "formula": "In52Mo12H8O82S24", "method": "A stack is periodic, with one perfect trigonal prismatic sheet of 12 formula units between the two faces of a film of the insulator. The film was melted and quenched alone by the learned potential PET-MAD, with every mass set to 25 u, and four hydrogens on each face, which extra anions balance (two H₂O in an oxide). Restraints kept it within 21 Å, the anions apart, and each hydrogen on an anion near its face. That potential, with D3's dispersion, laid the sheet on the film and set the stack's height. Then r²SCAN+rVV10 relaxed its atoms for up to about eight steps at Γ, and r²SCAN at one other k-point lined up the sheet and the film's middle by the potentials at their atoms. The insulator's edges are medians over 6 cells of the glass alone, which PET-MAD quenched and r²SCAN relaxed. They are from PBE0 with 1/ε∞ of exact exchange, in one snapshot of PET-MAD's zero-point and 300 K vibrations. The sheet is cut from the 2H crystal, as r²SCAN+rVV10 relaxes that. Its edges are the free sheet's in HSE06, each moved as spin–orbit coupling moves r²SCAN's. The code is our DFT code, but for the crystal, the spin–orbit shifts and the glass's ε∞, which are VASP's.", "check_against_measurements": {"summary": "This method failed its check, against 20 barriers for holes by photoemission on MoS₂ and WS₂ of one or more layers. A change of insulator was 1.31 eV off (root mean square), where 0.5 was allowed and predicting no change gives 1.28. The values were 1.0 eV off, and the worst, one each of TiO₂ and ZnO, 2.5 eV. Three changes of channel on silica were 0.95 eV off, against 0.57. Six conduction edges by internal photoemission were from 0.4 eV too low to 1.4 eV too high. These figures are from before hydrogen was tethered to the anions in the melt. The channel's gap, which the barrier for electrons subtracts, is unchecked, as are the density, the permittivity and the bonds.", "properties": {}}, "caveats": ["The barriers rest on the dipoles of the film's faces, which the potential and the assumed amount of hydrogen set, and the standard errors leave that out. The potential feels no long-range field, and nothing keeps a film unpolarised. So a stack's barriers are for the film's middle, between faces whose own can differ by 2 eV. An insulator that is grown on a sheet may meet it quite differently, and its screening of the sheet's gap isn't included.", "A stack has a gap if r²SCAN gives it over 0.3 eV at its one k-point. The others are averaged in, and the mean is unsound if they are the majority.", "By our own rule, a cell is partly crystallised if its cations' strongest Bragg peak is over half a perfect crystal's. Glassy ones have 0.15 to 0.4 of it, and some lie between.", "The hybrid's gaps of these glasses can miss those of real films by about 2 eV either way. Silica's is 9.9 eV against a measured 8.9 (Afanas'ev and Stesmans, 2000).", "The quick quench leaves defects in some films, such as molecules of water, or silicon with under four anions."], "this_stack": {"electron_barrier_ev": -0.668, "hole_barrier_ev": 0.932, "r2scan_gap_at_one_k_point_ev": 1.269}, "mean_of_all_stacks": {"electron_barrier_ev": -0.743, "hole_barrier_ev": 1.008, "percent_with_a_gap": 100.0}, "partly_crystallised": true, "strongest_bragg_peak_of_the_cations": 0.544, "closest_pair_across_without_hydrogen": {"atoms": "S–O", "angstrom": 2.8}, "hydrogens_on_no_anion": 0, "oxygens_with_two_or_more_hydrogens": 0, "quench_ps": 15.6, "structure_from_learned_potential": {"lattice_angstrom": [[11.0, 0.0, 0.0], [-5.5, 9.526, 0.0], [0.0, 0.0, 25.175]], "sites_fractional": [["Mo", 0.213, 0.6752, 0.0548], ["S", 0.8771, 0.3413, 0.9931], ["S", 0.8798, 0.3414, 0.1168], ["Mo", 0.3784, 0.0063, 0.0555], ["S", 0.0448, 0.674, 0.9932], ["S", 0.0454, 0.6749, 0.1162], ["Mo", 0.2133, 0.1736, 0.053], ["S", 0.8778, 0.8401, 0.9927], ["S", 0.8797, 0.8426, 0.117], ["Mo", 0.3791, 0.5082, 0.0541], ["S", 0.0436, 0.1728, 0.9923], ["S", 0.0485, 0.1755, 0.1134], ["Mo", 0.546, 0.8411, 0.0556], ["S", 0.213, 0.5103, 0.9926], ["S", 0.2119, 0.5078, 0.1161], ["Mo", 0.5464, 0.3418, 0.0549], ["S", 0.2129, 0.006, 0.9924], ["S", 0.2116, 0.0086, 0.1163], ["Mo", 0.7122, 0.6754, 0.0555], ["S", 0.3805, 0.3419, 0.9919], ["S", 0.3776, 0.3395, 0.1149], ["Mo", 0.8771, 0.0061, 0.0544], ["S", 0.5468, 0.676, 0.9931], ["S", 0.5445, 0.6739, 0.1172], ["Mo", 0.7129, 0.174, 0.0557], ["S", 0.3813, 0.8414, 0.994], ["S", 0.3787, 0.8406, 0.1172], ["Mo", 0.8779, 0.5075, 0.0551], ["S", 0.5459, 0.1727, 0.9951], ["S", 0.5458, 0.1748, 0.1172], ["Mo", 0.045, 0.8413, 0.0546], ["S", 0.7127, 0.5105, 0.9938], ["S", 0.7116, 0.5081, 0.117], ["Mo", 0.0454, 0.3424, 0.0538], ["S", 0.7106, 0.0075, 0.9932], ["S", 0.7125, 0.0078, 0.1173], ["O", 0.3234, 0.8146, 0.756], ["In", 0.934, 0.8023, 0.8411], ["In", 0.2893, 0.2907, 0.2835], ["In", 0.1742, 0.9132, 0.738], ["O", 0.3895, 0.5964, 0.5395], ["O", 0.7261, 0.4321, 0.6706], ["O", 0.2705, 0.7652, 0.5525], ["In", 0.142, 0.7496, 0.3886], ["O", 0.949, 0.0962, 0.4608], ["O", 0.5562, 0.2404, 0.3679], ["In", 0.4471, 0.7563, 0.5966], ["O", 0.246, 0.9421, 0.6428], ["O", 0.9615, 0.323, 0.4093], ["In", 0.1331, 0.7231, 0.6208], ["O", 0.7161, 0.5265, 0.2498], ["In", 0.9524, 0.2801, 0.4931], ["In", 0.6297, 0.1636, 0.5172], ["In", 0.8435, 0.6092, 0.7223], ["O", 0.2009, 0.6192, 0.3501], ["O", 0.1803, 0.2326, 0.799], ["In", 0.4356, 0.714, 0.3857], ["O", 0.8724, 0.955, 0.8647], ["In", 0.567, 0.9114, 0.2769], ["In", 0.5707, 0.417, 0.6184], ["In", 0.9054, 0.9935, 0.2789], ["O", 0.8863, 0.5888, 0.8116], ["O", 0.1495, 0.9367, 0.8308], ["O", 0.7282, 0.6764, 0.8687], ["In", 0.1987, 0.5914, 0.7259], ["O", 0.69, 0.3101, 0.7944], ["O", 0.6554, 0.8113, 0.7611], ["O", 0.768, 0.73, 0.6737], ["O", 0.5757, 0.9284, 0.3602], ["O", 0.4617, 0.5231, 0.635], ["O", 0.3523, 0.1321, 0.7578], ["In", 0.4971, 0.3937, 0.3969], ["O", 0.6539, 0.7931, 0.561], ["In", 0.5849, 0.6118, 0.2645], ["O", 0.8492, 0.1265, 0.319], ["O", 0.3958, 0.1865, 0.2531], ["O", 0.2762, 0.96, 0.3499], ["O", 0.4597, 0.3993, 0.4748], ["O", 0.2337, 0.6068, 0.6414], ["O", 0.0398, 0.5185, 0.2412], ["O", 0.5256, 0.2331, 0.5709], ["In", 0.8054, 0.0563, 0.3964], ["In", 0.2509, 0.8893, 0.4953], ["O", 0.1138, 0.9189, 0.437], ["O", 0.1888, 0.0129, 0.5367], ["O", 0.1659, 0.5516, 0.8136], ["In", 0.9368, 0.4328, 0.8111], ["O", 0.0948, 0.0397, 0.6967], ["O", 0.347, 0.825, 0.4328], ["In", 0.3077, 0.4556, 0.8298], ["In", 0.4594, 0.0748, 0.6323], ["O", 0.5976, 0.6811, 0.418], ["In", 0.8626, 0.9301, 0.7203], ["O", 0.5683, 0.9559, 0.8281], ["O", 0.2544, 0.8314, 0.896], ["In", 0.4749, 0.0339, 0.3974], ["O", 0.1558, 0.3789, 0.2945], ["O", 0.9641, 0.7171, 0.3465], ["In", 0.7542, 0.9986, 0.5891], ["O", 0.1206, 0.0636, 0.2869], ["O", 0.8094, 0.044, 0.6657], ["O", 0.5435, 0.9829, 0.5796], ["O", 0.0664, 0.7001, 0.7016], ["O", 0.1011, 0.4263, 0.541], ["In", 0.2656, 0.9687, 0.2659], ["O", 0.6193, 0.5071, 0.7527], ["O", 0.4157, 0.2495, 0.6658], ["O", 0.2525, 0.2605, 0.3739], ["O", 0.9267, 0.1512, 0.2213], ["O", 0.804, 0.3718, 0.4867], ["O", 0.438, 0.1026, 0.8834], ["O", 0.0658, 0.8029, 0.2376], ["O", 0.515, 0.7942, 0.6737], ["O", 0.6306, 0.1288, 0.2527], ["O", 0.8173, 0.3864, 0.3142], ["In", 0.9211, 0.6004, 0.2771], ["O", 0.3039, 0.534, 0.4316], ["In", 0.1449, 0.0678, 0.6165], ["O", 0.4307, 0.0933, 0.4749], ["O", 0.6784, 0.3536, 0.8992], ["O", 0.3847, 0.4761, 0.2261], ["O", 0.6836, 0.1279, 0.4357], ["O", 0.0753, 0.6565, 0.4661], ["In", 0.6478, 0.1657, 0.8552], ["In", 0.57, 0.6173, 0.5007], ["O", 0.8373, 0.7479, 0.4806], ["O", 0.9414, 0.8179, 0.7583], ["In", 0.3077, 0.154, 0.8364], ["O", 0.939, 0.9638, 0.5793], ["In", 0.5526, 0.929, 0.7385], ["In", 0.8081, 0.7225, 0.3973], ["In", 0.8052, 0.7412, 0.5941], ["In", 0.656, 0.4776, 0.8355], ["O", 0.1461, 0.3244, 0.8883], ["In", 0.871, 0.5783, 0.5054], ["In", 0.1594, 0.4012, 0.3777], ["O", 0.8857, 0.1077, 0.764], ["In", 0.9929, 0.9553, 0.498], ["O", 0.4961, 0.4334, 0.3169], ["O", 0.2471, 0.2558, 0.5733], ["In", 0.6018, 0.3108, 0.2857], ["O", 0.8083, 0.1781, 0.5509], ["In", 0.2268, 0.6, 0.4953], ["O", 0.4528, 0.6784, 0.3015], ["In", 0.1311, 0.0391, 0.3719], ["O", 0.8948, 0.93, 0.3656], ["O", 0.3355, 0.4946, 0.7435], ["O", 0.1304, 0.2945, 0.6651], ["In", 0.2579, 0.2585, 0.7195], ["In", 0.9344, 0.2384, 0.698], ["In", 0.2464, 0.433, 0.6024], ["In", 0.9353, 0.3084, 0.2727], ["O", 0.3571, 0.8397, 0.2512], ["In", 0.3641, 0.2206, 0.5187], ["In", 0.331, 0.7637, 0.837], ["In", 0.6555, 0.8146, 0.8455], ["In", 0.543, 0.6282, 0.7088], ["O", 0.7243, 0.5076, 0.4096], ["In", 0.5712, 0.2849, 0.7277], ["O", 0.8693, 0.2601, 0.8609], ["O", 0.9807, 0.4246, 0.7301], ["In", 0.2487, 0.6125, 0.2693], ["O", 0.6811, 0.5475, 0.5522], ["O", 0.4418, 0.6653, 0.8583], ["O", 0.5807, 0.1062, 0.6991], ["In", 0.7776, 0.3486, 0.4004], ["In", 0.9822, 0.1589, 0.8381], ["O", 0.7078, 0.8372, 0.2543], ["O", 0.4367, 0.3697, 0.8514], ["O", 0.9676, 0.6982, 0.5746], ["H", 0.3856, 0.4499, 0.1896], ["H", 0.0786, 0.7757, 0.2023], ["H", 0.9895, 0.1765, 0.1913], ["H", 0.5976, 0.1203, 0.2165], ["H", 0.3801, 0.0013, 0.8925], ["H", 0.2018, 0.8665, 0.8747], ["H", 0.5877, 0.3175, 0.9157], ["H", 0.1013, 0.3682, 0.9067]]}, "structure_after_r2scan": {"lattice_angstrom": [[11.0, 0.0, 0.0], [-5.5, 9.526, 0.0], [0.0, 0.0, 25.175]], "sites_fractional": [["Mo", 0.2569, 0.672, 0.0554], ["S", 0.9225, 0.3385, 0.9936], ["S", 0.9235, 0.3375, 0.1178], ["Mo", 0.423, 0.0036, 0.056], ["S", 0.0884, 0.6707, 0.9939], ["S", 0.0906, 0.6718, 0.1178], ["Mo", 0.2573, 0.1706, 0.0554], ["S", 0.9227, 0.8369, 0.9935], ["S", 0.9228, 0.8385, 0.1182], ["Mo", 0.4231, 0.5046, 0.0551], ["S", 0.0895, 0.17, 0.9935], ["S", 0.0915, 0.1717, 0.1166], ["Mo", 0.5897, 0.8374, 0.0556], ["S", 0.2569, 0.5058, 0.9932], ["S", 0.256, 0.5051, 0.117], ["Mo", 0.5918, 0.3388, 0.0556], ["S", 0.256, 0.0034, 0.9939], ["S", 0.2567, 0.0043, 0.1182], ["Mo", 0.7567, 0.6713, 0.0564], ["S", 0.424, 0.3376, 0.9931], ["S", 0.4242, 0.3376, 0.1165], ["Mo", 0.9227, 0.0038, 0.0555], ["S", 0.5908, 0.6712, 0.9934], ["S", 0.5885, 0.6702, 0.118], ["Mo", 0.7574, 0.1705, 0.0559], ["S", 0.424, 0.8382, 0.9933], ["S", 0.4237, 0.8373, 0.1178], ["Mo", 0.923, 0.5046, 0.0565], ["S", 0.5906, 0.1697, 0.9945], ["S", 0.5907, 0.1712, 0.1178], ["Mo", 0.0895, 0.8379, 0.056], ["S", 0.7586, 0.5073, 0.9944], ["S", 0.7568, 0.5044, 0.1185], ["Mo", 0.0899, 0.3383, 0.0552], ["S", 0.7564, 0.004, 0.9931], ["S", 0.7556, 0.0029, 0.1176], ["O", 0.3111, 0.8164, 0.7558], ["In", 0.9242, 0.8043, 0.8411], ["In", 0.2799, 0.2921, 0.2843], ["In", 0.1629, 0.9141, 0.7382], ["O", 0.3779, 0.599, 0.5381], ["O", 0.7137, 0.4335, 0.6698], ["O", 0.2572, 0.766, 0.5518], ["In", 0.1282, 0.7508, 0.3885], ["O", 0.9359, 0.0962, 0.4608], ["O", 0.5462, 0.2436, 0.3689], ["In", 0.4342, 0.756, 0.5966], ["O", 0.2337, 0.9434, 0.6416], ["O", 0.9472, 0.3199, 0.4083], ["In", 0.12, 0.7244, 0.62], ["O", 0.7039, 0.5258, 0.2489], ["In", 0.9393, 0.2802, 0.4929], ["In", 0.6171, 0.1628, 0.5177], ["In", 0.8323, 0.6108, 0.7221], ["O", 0.1849, 0.6201, 0.349], ["O", 0.1694, 0.2335, 0.7995], ["In", 0.4223, 0.7134, 0.3842], ["O", 0.8618, 0.9573, 0.8641], ["In", 0.5534, 0.91, 0.2758], ["In", 0.5565, 0.4174, 0.6181], ["In", 0.8945, 0.994, 0.2776], ["O", 0.8748, 0.5905, 0.8109], ["O", 0.1403, 0.9356, 0.8329], ["O", 0.7177, 0.6791, 0.8685], ["In", 0.1873, 0.5933, 0.7256], ["O", 0.6777, 0.3111, 0.7943], ["O", 0.6448, 0.815, 0.7606], ["O", 0.7568, 0.7327, 0.6739], ["O", 0.562, 0.927, 0.359], ["O", 0.4509, 0.5275, 0.634], ["O", 0.3402, 0.1305, 0.7581], ["In", 0.4928, 0.4057, 0.398], ["O", 0.6424, 0.794, 0.5607], ["In", 0.5728, 0.6109, 0.264], ["O", 0.8406, 0.1284, 0.3174], ["O", 0.3866, 0.1872, 0.2544], ["O", 0.2643, 0.9607, 0.3498], ["O", 0.4479, 0.4012, 0.4753], ["O", 0.2199, 0.6071, 0.6405], ["O", 0.0251, 0.5174, 0.2393], ["O", 0.5129, 0.2332, 0.5707], ["In", 0.7961, 0.06, 0.3952], ["In", 0.2376, 0.8904, 0.4951], ["O", 0.0976, 0.9172, 0.4365], ["O", 0.1754, 0.0145, 0.536], ["O", 0.1545, 0.5537, 0.8134], ["In", 0.925, 0.4344, 0.8105], ["O", 0.0837, 0.0415, 0.6967], ["O", 0.3343, 0.8244, 0.4323], ["In", 0.296, 0.457, 0.8296], ["In", 0.4473, 0.0753, 0.6323], ["O", 0.5802, 0.6694, 0.415], ["In", 0.8529, 0.9334, 0.7208], ["O", 0.5562, 0.9583, 0.828], ["O", 0.2507, 0.8315, 0.8993], ["In", 0.4627, 0.0345, 0.3972], ["O", 0.1478, 0.3841, 0.2925], ["O", 0.9508, 0.7187, 0.3453], ["In", 0.7415, 0.9987, 0.5898], ["O", 0.1093, 0.0628, 0.286], ["O", 0.7952, 0.0451, 0.6663], ["O", 0.5309, 0.9828, 0.5792], ["O", 0.0545, 0.7027, 0.7006], ["O", 0.0915, 0.4255, 0.5399], ["In", 0.2535, 0.9701, 0.2657], ["O", 0.6077, 0.5094, 0.7523], ["O", 0.4026, 0.251, 0.6663], ["O", 0.2372, 0.2608, 0.3729], ["O", 0.9259, 0.1547, 0.2188], ["O", 0.7909, 0.3693, 0.4869], ["O", 0.4283, 0.1062, 0.885], ["O", 0.0578, 0.7995, 0.2365], ["O", 0.5001, 0.795, 0.6738], ["O", 0.621, 0.1284, 0.2524], ["O", 0.8067, 0.3867, 0.3139], ["In", 0.908, 0.5998, 0.2765], ["O", 0.2894, 0.5343, 0.43], ["In", 0.1338, 0.0696, 0.6166], ["O", 0.4182, 0.0933, 0.4746], ["O", 0.6662, 0.3573, 0.8988], ["O", 0.3824, 0.4629, 0.2237], ["O", 0.6703, 0.1248, 0.4354], ["O", 0.0601, 0.655, 0.4653], ["In", 0.6355, 0.1681, 0.8555], ["In", 0.5595, 0.6198, 0.501], ["O", 0.8203, 0.7497, 0.4803], ["O", 0.9317, 0.8207, 0.7587], ["In", 0.2964, 0.1538, 0.8366], ["O", 0.9267, 0.9651, 0.5799], ["In", 0.5407, 0.9315, 0.7383], ["In", 0.7971, 0.725, 0.3967], ["In", 0.7933, 0.7413, 0.5943], ["In", 0.6445, 0.4805, 0.8351], ["O", 0.1332, 0.3288, 0.8886], ["In", 0.8542, 0.5769, 0.5038], ["In", 0.1453, 0.4015, 0.3761], ["O", 0.8782, 0.1128, 0.7638], ["In", 0.9789, 0.9554, 0.4985], ["O", 0.4881, 0.4365, 0.3182], ["O", 0.2401, 0.259, 0.5742], ["In", 0.5913, 0.3113, 0.2865], ["O", 0.7967, 0.1783, 0.5513], ["In", 0.2145, 0.6014, 0.4944], ["O", 0.4367, 0.6759, 0.2989], ["In", 0.1185, 0.04, 0.3714], ["O", 0.8821, 0.9314, 0.3647], ["O", 0.3232, 0.4957, 0.7429], ["O", 0.1171, 0.2955, 0.6646], ["In", 0.2445, 0.26, 0.7198], ["In", 0.9213, 0.241, 0.6977], ["In", 0.2347, 0.4345, 0.6023], ["In", 0.9251, 0.3086, 0.2707], ["O", 0.3441, 0.8412, 0.2502], ["In", 0.3518, 0.2207, 0.5181], ["In", 0.3205, 0.7665, 0.8369], ["In", 0.6451, 0.8174, 0.8449], ["In", 0.5315, 0.6309, 0.7087], ["O", 0.7205, 0.5115, 0.4125], ["In", 0.5584, 0.2869, 0.7279], ["O", 0.8566, 0.2618, 0.8607], ["O", 0.9688, 0.4277, 0.7294], ["In", 0.2326, 0.6161, 0.2687], ["O", 0.6686, 0.5475, 0.552], ["O", 0.4318, 0.667, 0.857], ["O", 0.5696, 0.109, 0.6989], ["In", 0.7656, 0.3479, 0.4004], ["In", 0.9711, 0.1619, 0.8385], ["O", 0.6958, 0.8366, 0.2546], ["O", 0.4251, 0.3705, 0.8509], ["O", 0.9552, 0.6994, 0.5727], ["H", 0.3985, 0.4252, 0.1914], ["H", 0.0782, 0.7675, 0.2036], ["H", 0.0041, 0.1862, 0.1945], ["H", 0.5864, 0.1214, 0.2164], ["H", 0.3733, 0.005, 0.8941], ["H", 0.1931, 0.864, 0.8801], ["H", 0.5752, 0.3221, 0.9154], ["H", 0.087, 0.3745, 0.9048]]}, "definitions": "The barrier for holes is the channel's valence edge less the insulator's, and that for electrons is the insulator's conduction edge less the channel's. By our own rule, the glass's valence edge passes over one filled level for every 20 anions, which in oxides usually puts it 0.2 to 0.7 eV under the highest, and with nitrogen can put it further. Its conduction edge passes over up to as many empty levels that are spread over fewer than ten atoms.", "run_times": ["r²SCAN and HSE06 on the channel in our DFT code, 2 runs (3 to 12 atoms): 8 to 30 s each on 16 vCPUs (AMD EPYC, Intel Xeon).", "melt, quench and vibrations of the glass with PET-MAD, 6 runs (115 atoms): 1,498 to 3,510 s each on 4 vCPUs (AMD EPYC, Intel Xeon).", "r²SCAN relaxation of the glass in our DFT code, 6 runs (115 atoms): 99 to 531 s each on 16 vCPUs (AMD EPYC, Intel Xeon).", "levels of the glass in our DFT code, once with HSE06 and twice with dielectric-dependent PBE0, 6 runs (115 atoms): 359 to 813 s each on 16 vCPUs (AMD EPYC, Intel Xeon).", "melt and quench of the film with PET-MAD, 16 runs (142 atoms): 1,908 to 4,315 s each on 4 vCPUs (AMD EPYC).", "relaxation of the sheet on the film with PET-MAD and D3, 16 runs (178 atoms): 395 to 1,092 s each on 4 vCPUs (AMD EPYC).", "r²SCAN+rVV10 relaxation of the stack in our DFT code, 16 runs (178 atoms): 59 to 210 s each on 16 vCPUs (AMD EPYC, Intel Xeon)."]}